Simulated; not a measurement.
{"subject": "A step of wet etching: the B–O bond of B(OH)₂–OSi(OH)₃, attacked in water by water, helped by HF, with 3 further water molecules", "context": "The cluster is a free molecule that stands for one site of borosilicate glass, with no lattice to hold it. The etchant is met in dilute HF. Clusters and etchants are crossed systematically, so this needn't be a workable etch, and one step's rate isn't a film's etch rate.", "cluster_smiles": "O[Si](O)(O)[O:2][B:1](O)O", "etchant_smiles": "[OH2:3].F", "numbered_atoms": "1 is the centre, 2 leaves it, and 3 or an atom like it attacks. Protons on N, O, S and halogens are free to move, so the names are of the starting forms.", "total_charge": 0, "method": {"search": "A learned potential (OrbMol-v2), with a correction for the solvent that we fitted to DFT, searched at random for the complexes, intermediates and saddles, with protons passing directly or by way of the other molecules. It kept only paths on which the named etchant breaks the named bond, though a water may bind the centre too, and which leave the cluster's other bonds whole. So an attack by another of the molecules, on another bond or on a capping group may be faster. Most of that search ran on a quicker network that we taught to copy the potential, which then refined the lowest. All structures are closed shells, so no path by way of radicals, or of the solid's own electrons and holes, was searched.", "structures_and_vibrations": "B3LYP-D4 in PySCF, in a C-PCM continuum of water with SMD's radii (but at least 2 Å for metals), then converged the lowest candidates, followed each saddle downhill to both its ends by relaxations in short steps, and gave the vibrations, by differences of its forces. Its basis is def2-SVP on H to F, and def2-TZVP on heavier atoms without the main groups' f functions, with diffuse functions on N, chalcogens and halogens. Every structure, vibration and energy here is from DFT or beyond. ", "energies": "Final energies are single points by PySCF, in the def2-TZVPD basis with density fitting, in SMD's continuum of water at 25 °C, with SMD18's radii for Br and I and at least 2 Å for each metal. Elements past Kr have def2's scalar-relativistic core potentials, and there is no other relativity, no spin–orbit coupling and no counterpoise correction. The second continuum is C-PCM, with 1.2 times the van der Waals radii (1.32 Å for H, and at least 2.4 Å for metals) and no surface tensions. The values in a vacuum are on the same structures. There most ions with two or more negative charges don't bind their last electrons, which only the basis holds in. CCSD(T) is a composite estimate of its basis limit in a vacuum, with ωB97M-V's solvation energy added: Hartree–Fock in quadruple zeta, MP2's correlation extrapolated from triple and quadruple zeta (both by PySCF), and Psi4's DLPNO-CCSD(T) less its local MP2 in triple zeta, with its normal cut-offs, but for a tight one on pairs and looser ones on triples. The bases are jun-cc-pV(n+d)Z for H, B to F and Al to Cl, cc-pwCVnZ for the d block, and aug-cc-pwCVnZ less its highest diffuse shell for the heavier p block, with core potentials from Cu on. The d block's outer cores and the heavier p block's d shells are correlated, and other cores are frozen. On 14 small reactions of ours, the local approximation was 0.014 eV (0.6% of their mean size) from canonical CCSD(T) on average, and at most 0.04 eV (3%), and bound every complex a little too weakly.", "charges_and_bond_orders": "Charges, Wiberg's bond orders (both in intrinsic atomic orbitals) and frontier levels are ωB97M-V's in SMD. Atoms are numbered by their lines in that point's own structure, and angles are in degrees.", "free_energies": "A free energy adds to each method's energy the zero-point and thermal terms of a rigid rotor and harmonic oscillator, with Grimme's free-rotor entropy for soft modes, at 1 mol/L. Each state is the lowest arrangement that was found for it, with no symmetry number or entropy of conformers, so values are for one bond. Changes of conformer and of hydrogen bonds, the moves of protons away from an intermediate's centre or within the reactants' and products' complexes, and a metal's uptake of water are all taken to be fast.", "barriers_and_rates": "The barrier is the largest rise in free energy along the path, from the separate reactants, their complex, or any intermediate that is reached before that rise's top. B3LYP-D4, with estimated thermal terms, judges which minima off the path are so reached. But where such a minimum seemed deep enough to raise the barrier, and its way in lay within about 30 kJ/mol of that top, ωB97M-V at 25 °C settles it for all methods. Every method's barrier is along the path that is lowest by ωB97M-V, which needn't be its own lowest. Rates are Eyring's, with no tunnelling or recrossing. The continuum is that of pure water at 25 °C at every temperature, which is a rough stand-in for a hot or concentrated bath, and its own entropy is counted in the energy. Bringing molecules together costs a gas's entropy here, so a barrier from the separate reactants probably grows too fast with temperature, by roughly 15 kJ/mol in 100 K, and these rates give no reliable activation energy."}, "known_errors": "These calculations missed their check against measurements, in every method. On 31 measured rates of molecules in water, ωB97M-V's barriers are 13 kJ/mol (17%) off on average, which is over a hundredfold in rate. It orders 49 of 53 clearly different pairs of molecules' rates rightly, but its differences are about as far off as the measured ones are large. Against 19 etch rates of Si, Ge and their compounds, each taken as one site's barrier, it's 27 kJ/mol (30%) off, and orders only 16 of 21 clear pairs rightly, so it doesn't predict selectivities. Its 22 activation energies are 30 kJ/mol (51%) too low on average. No molecule tested an oxidation, fluoride's attack on Si, or any bond of Si or Ge but Si–O, and nothing tested HfO₂, ZrO₂, a low-k film or any III–V compound but AlN. For four reactions of fluoroborates, ωB97M-V's barriers are 16 kJ/mol (17%) off on average. Water's own path also runs in such a bath, so a barrier above water's doesn't mean that this etchant slows the step. In our own tests, three new searches in place of the one, with an earlier and less thorough way of following them up, moved 102 barriers by 4 kJ/mol (6%) on average, 13 of them by over 10, and by at most 26. Converging and vibrating the structures again in a triple-zeta basis on every atom moved 21 smaller cases' barriers by 1.2 kJ/mol (1.4%) on average, and by at most 4. The forces leave out the grid's response. Adding it, on a finer grid, moved 34 structures' free energies by 0.3 kJ/mol on average (0.4% of a typical barrier), and by at most 3.", "separate_reactants": {"about": "The zero of every level is the cluster alone at 1 mol/L, and the etchant together with its waters at 1 mol/L, each in the continuum.", "cluster": {"centre": "B2", "centre's_charge": 0.99, "centre's_neighbours": [{"atoms": "B2–O4", "group": "O(Si), which leaves", "length_ang": 1.375, "bond_order": 0.94, "charge": -0.89, "hydrogen_bonds_accepted": 0}, {"atoms": "B2–O1", "group": "OH", "length_ang": 1.367, "bond_order": 1.01, "charge": -0.75, "hydrogen_bonds_accepted": 0, "angle_from_the_leaving_atom": 121}, {"atoms": "B2–O3", "group": "OH", "length_ang": 1.369, "bond_order": 1.0, "charge": -0.75, "hydrogen_bonds_accepted": 0, "angle_from_the_leaving_atom": 119}], "highest_filled_eV": -11.565, "lowest_empty_eV": 0.49}, "etchant_with_its_waters": {"molecules": "HF + 4 H₂O", "highest_filled_eV": -11.544, "imaginary_modes_counted_as_real_per_cm": ["13i"]}}, "mechanism": "associative: the centre takes a new group, and the bond breaks afterwards", "lowest_path_found": [{"point": "the reactants' complex", "molecules": "BSiH₅O₆ + HF + 4 H₂O", "free_energy_at_25_C_kJ_per_mol": {"ωB97M-V": 19.5, "PBE0-D3(BJ)": 13.5, "r²SCAN-D4": 10.4, "LC-ωPBE-D3(BJ)": 21.6, "ωB97M-V in C-PCM": 17.9}, "energy_without_thermal_terms_by_ωB97M-V_kJ_per_mol": -47.9, "centre": "B6", "centre's_charge": 0.97, "centre's_neighbours": [{"atoms": "B6–O5", "group": "O(Si), which leaves", "length_ang": 1.371, "bond_order": 0.94, "charge": -0.87, "hydrogen_bonds_accepted": 0}, {"atoms": "B6–O7", "group": "OH", "length_ang": 1.38, "bond_order": 0.97, "charge": -0.72, "hydrogen_bonds_accepted": 1, "angle_from_the_leaving_atom": 116}, {"atoms": "B6–O8", "group": "OH", "length_ang": 1.358, "bond_order": 1.05, "charge": -0.75, "hydrogen_bonds_accepted": 0, "angle_from_the_leaving_atom": 124}]}, {"point": "saddle 1", "what": "Between the two ends of its descents, B6–O11 forms.", "unstable_mode_per_cm": "227i", "that_mode_mostly_changes": ["B6–O11"], "free_energy_at_25_C_kJ_per_mol": {"ωB97M-V": 54.0, "PBE0-D3(BJ)": 52.6, "r²SCAN-D4": 43.6, "LC-ωPBE-D3(BJ)": 56.6, "ωB97M-V in C-PCM": 58.7}, "energy_without_thermal_terms_by_ωB97M-V_kJ_per_mol": -23.0, "centre": "B6", "centre's_charge": 0.92, "centre's_neighbours": [{"atoms": "B6–O5", "group": "O(Si), which leaves", "length_ang": 1.399, "bond_order": 0.87, "charge": -0.88, "hydrogen_bonds_accepted": 0}, {"atoms": "B6–O7", "group": "OH", "length_ang": 1.385, "bond_order": 0.98, "charge": -0.78, "hydrogen_bonds_accepted": 0, "angle_from_the_leaving_atom": 121}, {"atoms": "B6–O8", "group": "OH", "length_ang": 1.417, "bond_order": 0.87, "charge": -0.72, "hydrogen_bonds_accepted": 1, "angle_from_the_leaving_atom": 112}, {"atoms": "B6–O11", "group": "OH₂", "length_ang": 1.948, "bond_order": 0.3, "charge": -0.69, "hydrogen_bonds_accepted": 0, "angle_from_the_leaving_atom": 99}]}, {"point": "intermediate 1", "what": "an adduct", "molecules": "BSiH₇O₇ + HF + 3 H₂O", "free_energy_at_25_C_kJ_per_mol": {"ωB97M-V": 37.2, "PBE0-D3(BJ)": 35.5, "r²SCAN-D4": 31.0, "LC-ωPBE-D3(BJ)": 37.1, "ωB97M-V in C-PCM": 41.3}, "energy_without_thermal_terms_by_ωB97M-V_kJ_per_mol": -33.4, "centre": "B6", "centre's_charge": 0.91, "centre's_neighbours": [{"atoms": "B6–O5", "group": "O(Si), which leaves", "length_ang": 1.429, "bond_order": 0.82, "charge": -0.9, "hydrogen_bonds_accepted": 0}, {"atoms": "B6–O7", "group": "OH", "length_ang": 1.427, "bond_order": 0.88, "charge": -0.79, "hydrogen_bonds_accepted": 0, "angle_from_the_leaving_atom": 113}, {"atoms": "B6–O8", "group": "OH", "length_ang": 1.48, "bond_order": 0.74, "charge": -0.7, "hydrogen_bonds_accepted": 1, "angle_from_the_leaving_atom": 107}, {"atoms": "B6–O12", "group": "OH₂", "length_ang": 1.581, "bond_order": 0.57, "charge": -0.63, "hydrogen_bonds_accepted": 0, "angle_from_the_leaving_atom": 109}]}, {"point": "saddle 2", "what": "Between the two ends of its descents, B6–O5 breaks, H21 moves from F10 to O13, H22 moves from O11 to F10 and H26 moves from O13 to O5.", "unstable_mode_per_cm": "448i", "that_mode_mostly_changes": ["O13–H26", "O5–H26"], "free_energy_at_25_C_kJ_per_mol": {"ωB97M-V": 55.9, "PBE0-D3(BJ)": 51.7, "r²SCAN-D4": 43.6, "LC-ωPBE-D3(BJ)": 52.7, "ωB97M-V in C-PCM": 65.2}, "energy_without_thermal_terms_by_ωB97M-V_kJ_per_mol": -0.1, "centre": "B6", "centre's_charge": 0.9, "centre's_neighbours": [{"atoms": "B6–O5", "group": "OH(Si), which leaves", "length_ang": 1.612, "bond_order": 0.53, "charge": -0.82, "hydrogen_bonds_accepted": 0}, {"atoms": "B6–O7", "group": "OH", "length_ang": 1.424, "bond_order": 0.88, "charge": -0.79, "hydrogen_bonds_accepted": 0, "angle_from_the_leaving_atom": 107}, {"atoms": "B6–O8", "group": "OH", "length_ang": 1.434, "bond_order": 0.86, "charge": -0.79, "hydrogen_bonds_accepted": 0, "angle_from_the_leaving_atom": 107}, {"atoms": "B6–O11", "group": "OH", "length_ang": 1.475, "bond_order": 0.74, "charge": -0.69, "hydrogen_bonds_accepted": 1, "angle_from_the_leaving_atom": 106}], "other_changing_bonds": [{"atoms": "O5–H26", "length_ang": 1.151, "bond_order": 0.46}, {"atoms": "F10–H21", "length_ang": 1.678, "bond_order": 0.1}, {"atoms": "F10–H22", "length_ang": 1.12, "bond_order": 0.43}, {"atoms": "O11–H22", "length_ang": 1.235, "bond_order": 0.39}, {"atoms": "O13–H26", "length_ang": 1.273, "bond_order": 0.36}]}, {"point": "the products' complex", "molecules": "SiH₄O₄ + BH₃O₃ + HF + 3 H₂O", "free_energy_at_25_C_kJ_per_mol": {"ωB97M-V": 22.4, "PBE0-D3(BJ)": 17.4, "r²SCAN-D4": 13.5, "LC-ωPBE-D3(BJ)": 26.1, "ωB97M-V in C-PCM": 29.9}, "energy_without_thermal_terms_by_ωB97M-V_kJ_per_mol": -47.1, "centre": "B6", "centre's_charge": 0.98, "centre's_neighbours": [{"atoms": "B6–O5", "group": "OH(Si), which leaves", "length_ang": 4.015, "bond_order": 0, "charge": -0.93, "hydrogen_bonds_accepted": 0}, {"atoms": "B6–O7", "group": "OH", "length_ang": 1.363, "bond_order": 1.03, "charge": -0.76, "hydrogen_bonds_accepted": 0}, {"atoms": "B6–O8", "group": "OH", "length_ang": 1.375, "bond_order": 0.99, "charge": -0.75, "hydrogen_bonds_accepted": 0}, {"atoms": "B6–O13", "group": "OH", "length_ang": 1.38, "bond_order": 0.96, "charge": -0.75, "hydrogen_bonds_accepted": 1}]}], "barrier": {"at_25_C_kJ_per_mol": {"ωB97M-V": 55.9, "PBE0-D3(BJ)": 52.6, "r²SCAN-D4": 43.6, "LC-ωPBE-D3(BJ)": 56.6, "ωB97M-V in C-PCM": 65.2}, "range_over_the_methods_kJ_per_mol": 21.6, "that_range_as_percent_of_ωB97M-V's_barrier": 39, "by_ωB97M-V_it_runs": "from the separate reactants to saddle 2", "its_parts_by_ωB97M-V_kJ_per_mol": {"energy_in_a_vacuum": 37.4, "the_continuum": -37.5, "zero_point_energy": -2.7, "thermal_enthalpy": -3.2, "minus_T_times_entropy": 61.9}, "the_same_rise_by_the_structures'_B3LYP-D4_kJ_per_mol": 46.6}, "rates": [{"celsius": 25, "barrier_by_ωB97M-V_kJ_per_mol": 55.9, "log10_of_the_rate_per_second_with_1_mol_per_L_of_etchant": {"ωB97M-V": 3.0, "PBE0-D3(BJ)": 3.6, "r²SCAN-D4": 5.1, "LC-ωPBE-D3(BJ)": 2.9, "ωB97M-V in C-PCM": 1.4}, "log10_of_the_dilute_rate_constant_from_the_separate_reactants_by_ωB97M-V_L_per_mol_s": 3.0}, {"celsius": 80, "barrier_by_ωB97M-V_kJ_per_mol": 67.3, "log10_of_the_rate_per_second_with_1_mol_per_L_of_etchant": {"ωB97M-V": 2.9, "PBE0-D3(BJ)": 3.3, "r²SCAN-D4": 4.6, "LC-ωPBE-D3(BJ)": 2.7, "ωB97M-V in C-PCM": 1.5}}], "net_reaction": {"about": "That bond's reaction with the neutral reagent, between separate molecules in the continuum with no explicit water, each at 1 mol/L but for water, which is pure. Against eight measured equilibria, ωB97M-V's net reactions are 28 kJ/mol (109%) too favourable for the four in which HF replaces a borate's OH, and 6 (47%) off on average for the rest.", "smiles": "O + OB(O)O[Si](O)(O)O >> OB(O)O + O[Si](O)(O)O", "free_energy_at_25_C_kJ_per_mol": {"ωB97M-V": -10.5, "PBE0-D3(BJ)": -11.5, "r²SCAN-D4": -11.2, "LC-ωPBE-D3(BJ)": -10.7, "CCSD(T)": -9.6, "ωB97M-V in C-PCM": -9.5}, "energy_without_thermal_terms_by_ωB97M-V_kJ_per_mol": 4.2}, "other_saddles_or_held_points": {"about": "These are the structures' own B3LYP-D4 energies, with no thermal terms, above the reactants' complex. None is on the paths above.", "list": [{"between": ["intermediate 1", "an adduct"], "is_a_saddle": true, "energy_kJ_per_mol": 37.7, "changing_bonds_ang": ["O–H 1.20", "O–H 1.21"]}, {"between": ["intermediate 1", "an adduct"], "is_a_saddle": true, "energy_kJ_per_mol": 44.0, "changing_bonds_ang": ["O–H 1.16", "F–H 1.53", "O–H 1.27"]}, {"between": ["the products' complex", "an adduct"], "is_a_saddle": true, "energy_kJ_per_mol": 45.3, "changing_bonds_ang": ["O–B 1.82", "F–H 1.18", "O–H 1.17"]}, {"between": ["the products' complex", "an adduct"], "is_a_saddle": true, "energy_kJ_per_mol": 47.6, "changing_bonds_ang": ["O–B 1.90"]}, {"between": ["intermediate 1", "an adduct"], "is_a_saddle": true, "energy_kJ_per_mol": 49.7, "changing_bonds_ang": ["O–H 1.15", "F–H 1.69", "F–H 1.12", "O–H 1.24", "O–H 1.28"]}, {"between": ["the products' complex", "an adduct"], "is_a_saddle": true, "energy_kJ_per_mol": 54.7, "changing_bonds_ang": ["O–B 1.62", "O–H 1.20", "O–H 1.22", "F–H 1.09", "O–H 1.27"]}]}, "starts_in_the_search": 8849, "series": ["B–OSi(OH)₃, with OH or F on the centre, in which what changes is the number of F groups on the centre", "B(OH)₂ bound to a bridge, in which what changes is the group that leaves", "B(OH)₂–OSi(OH)₃ with each etchant"], "structures_ang": {"the separate cluster": ["O 2.422 1.452 0.560", "B 1.533 0.458 0.258", "O 1.956 -0.838 0.142", "O 0.203 0.745 0.060", "Si -1.135 -0.137 -0.262", "O -1.400 -1.011 1.094", "O -0.992 -1.056 -1.603", "O -2.360 0.864 -0.652", "H 2.009 2.328 0.617", "H 2.907 -0.954 0.293", "H -2.158 -1.614 1.121", "H -0.351 -1.783 -1.606", "H -2.633 1.546 -0.021"], "the reactants' complex": ["O -1.348 -0.967 -0.283", "Si -1.097 -0.010 1.019", "O -2.201 1.208 1.070", "O -1.185 -0.899 2.369", "O 0.345 0.723 0.919", "B 1.366 1.184 0.129", "O 2.611 0.642 0.373", "O 1.210 2.130 -0.833", "O 0.609 -2.886 -0.749", "F 1.084 -2.088 3.059", "O -1.427 2.784 -1.130", "O 2.366 -2.028 1.069", "O -1.641 0.406 -2.556", "H -1.463 -0.507 -1.165", "H -3.144 0.990 1.119", "H -0.374 -1.375 2.675", "H 3.311 0.984 -0.204", "H 0.906 -2.786 -1.667", "H -0.127 -2.238 -0.646", "H 1.682 -2.057 2.162", "H -1.588 1.331 -2.224", "H -1.874 2.481 -0.312", "H -0.867 0.302 -3.132", "H 1.760 -2.366 0.346", "H 2.548 -1.087 0.836", "H -1.741 3.685 -1.301", "H 0.279 2.444 -0.943"], "saddle 1": ["O -1.499 -1.672 -1.732", "Si -0.762 -1.338 -0.300", "O 0.661 -2.106 -0.195", "O -1.674 -1.894 0.959", "O -0.656 0.255 -0.203", "B -0.078 1.494 -0.502", "O -0.497 2.223 -1.602", "O 0.267 2.226 0.662", "O -1.423 0.472 -3.535", "F 2.586 -0.674 0.774", "O 1.660 0.880 -1.131", "O -0.489 -0.927 3.329", "O 1.373 0.627 2.406", "H -1.608 -2.590 -2.021", "H 1.441 -1.627 0.201", "H -2.618 -1.672 0.974", "H -0.822 1.640 -2.328", "H 0.598 3.117 0.480", "H -1.461 -0.352 -3.001", "H -0.748 0.301 -4.209", "H 1.944 0.027 1.738", "H 2.141 0.347 -0.444", "H 2.235 1.634 -1.338", "H -0.985 -1.309 2.569", "H -1.151 -0.446 3.850", "H 0.937 1.323 1.814", "H 0.628 0.041 2.783"], "intermediate 1": ["O -1.873 -0.216 1.789", "Si -1.061 -1.467 1.065", "O -2.048 -2.770 0.927", "O 0.159 -2.023 1.982", "O -0.518 -0.910 -0.338", "B -0.775 0.060 -1.356", "O -2.164 0.340 -1.525", "O -0.077 -0.386 -2.582", "O 2.452 0.806 -0.393", "F 2.229 -1.001 -2.398", "O -1.204 2.363 1.174", "O -0.065 1.415 -0.959", "O 2.310 -0.421 2.088", "H -2.270 -0.371 2.660", "H -2.892 -2.657 0.466", "H 0.977 -1.457 2.038", "H -2.333 0.991 -2.221", "H -0.213 0.208 -3.335", "H 3.134 1.483 -0.522", "H 2.586 0.143 -1.107", "H 1.225 -0.744 -2.495", "H -1.537 1.491 1.497", "H -1.997 2.886 0.978", "H 0.902 1.274 -0.728", "H -0.507 1.853 -0.154", "H 3.138 -0.901 2.240", "H 2.422 0.014 1.209"], "saddle 2": ["O 1.165 -1.833 -1.555", "Si 1.018 -1.451 0.012", "O 2.403 -1.974 0.692", "O -0.306 -2.107 0.732", "O 0.792 0.178 0.149", "B 0.645 1.032 1.508", "O 1.550 2.128 1.423", "O 0.906 0.127 2.589", "O -0.501 -0.563 -3.318", "F -1.338 2.941 -0.320", "O -0.729 1.569 1.493", "O -2.390 -0.533 1.664", "O 0.328 1.543 -1.799", "H 0.537 -1.451 -2.216", "H 2.511 -1.836 1.646", "H -0.358 -3.068 0.855", "H 2.470 1.831 1.434", "H 0.157 -0.446 2.803", "H -1.437 -0.823 -3.306", "H -0.236 -0.606 -4.251", "H -0.378 2.141 -1.440", "H -1.050 2.302 0.552", "H -1.746 -1.184 1.305", "H -1.412 0.847 1.569", "H -3.116 -0.512 1.022", "H 0.608 0.815 -0.792", "H -0.092 0.929 -2.449"], "the products' complex": ["O -2.828 2.708 -0.536", "Si -1.396 1.959 -0.309", "O -0.183 3.053 -0.258", "O -1.468 1.131 1.113", "O -1.264 0.958 -1.592", "B -1.310 -2.359 0.671", "O -2.312 -1.471 0.927", "O -1.694 -3.620 0.281", "O 2.174 1.647 -0.160", "F 1.257 0.078 -2.203", "O 1.432 -2.179 -1.513", "O 0.953 0.249 1.840", "O 0.038 -2.083 0.773", "H -3.225 3.195 0.201", "H 0.737 2.695 -0.204", "H -0.597 0.901 1.530", "H -2.023 -0.537 1.054", "H 1.359 -0.951 -1.898", "H 2.054 1.089 -0.959", "H 3.069 2.015 -0.212", "H -0.374 0.630 -1.846", "H -0.946 -4.222 0.155", "H 2.357 -2.424 -1.344", "H 1.360 0.258 2.720", "H 1.567 0.729 1.232", "H 0.300 -1.216 1.172", "H 0.961 -2.234 -0.636"]}, "run_times": ["search by a learned potential (OrbMol-v2) plus a model of solvation (27 atoms): 754 s on 32 vCPUs (AMD EPYC).", "convergence of saddles, with the descents to their ends, by B3LYP-D4 in C-PCM water, in PySCF, 8 runs (27 atoms): 363 to 956 s each on 8 vCPUs (AMD EPYC, Intel Xeon).", "relaxation of the lowest candidates by B3LYP-D4 in C-PCM water, in PySCF, 4 runs (27 atoms): 230 to 591 s each on 8 vCPUs (AMD EPYC, Intel Xeon).", "vibrations by B3LYP-D4 in C-PCM water, in PySCF, 7 runs (13 to 27 atoms): 165 to 1,202 s each on 16 vCPUs (AMD EPYC).", "def2-TZVPD single points in PySCF, in four functionals in SMD water, and in ωB97M-V also in C-PCM and a vacuum, 12 runs (27 atoms): 451 to 701 s each on 8 vCPUs (AMD EPYC, Intel Xeon).", "search by a learned potential (OrbMol-v2) plus a model of solvation, 3 runs (13 to 14 atoms): 142 to 386 s each on 16 vCPUs (AMD EPYC, Intel Xeon).", "relaxation of the lowest candidates by B3LYP-D4 in C-PCM water, in PySCF, 6 runs (3 to 14 atoms): 17 to 233 s each on 4 vCPUs (AMD EPYC).", "vibrations by B3LYP-D4 in C-PCM water, in PySCF, 5 runs (3 to 14 atoms): 7 to 233 s each on 4 vCPUs (AMD EPYC).", "def2-TZVPD single points in PySCF, in four functionals in SMD water, and in ωB97M-V also in C-PCM and a vacuum, 6 runs (3 to 14 atoms): 18 to 251 s each on 4 vCPUs (AMD EPYC, Intel Xeon).", "search by a learned potential (OrbMol-v2) plus a model of solvation, 3 runs (3 to 9 atoms): 10 to 208 s each on 4 vCPUs (AMD EPYC)."]}